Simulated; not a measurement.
{"formula": "K2TlVCl6", "space_group": "P-1", "property": "relaxed structure and formation energy", "method": {"name": "r²SCAN+U+rVV10 (U = 1 eV on V)", "program": "our DFT code", "known_error": "On oxides and halides with a U in our tests, it missed measured formation enthalpies by 0.03 eV per atom and volumes by 2% on average. Its competing phases and elements may have used any of our builds. Put on one zero, their energies agreed within 0.13 meV per atom in nine of ten, but about one magnetic run in fifty ended in another state."}, "notes": ["A learned potential took the relaxation's first steps, and DFT finished it. No distortion of lower symmetry was looked for, except any that an order of spins or orbitals brings, so the crystal may be unstable against one.", "The values with spin–orbit coupling rest on a further run, with no atom moved and the spins started along c. All the others leave it out. In our tests on six compounds, our DFT code and VASP differed by 0.01 eV per atom on average in the coupling's effect on the formation energy.", "The hull is built from a list of measured and predicted phases of these elements, in the same method. Most of those were relaxed by a learned potential and then loosely by DFT, which in a few left the potential's cell as it was.", "The energies of the metals with a U, and of O₂, F₂ and Cl₂, each have a shift that is fitted to measured formation enthalpies.", "A label such as Cl1 counts that element's sites, in the structure's order.", "The formation energy is relative to bcc K, hcp Tl, V's fitted energy and Cl₂'s fitted energy.", "Our list of phases has no other structure of this formula, so none was compared.", "Its gap is called direct or indirect in the zone of the magnetic cell, which is twice as large as the crystal's primitive cell and folds its bands.", "In our tests on five chlorides and bromides, the gap in r²SCAN with a U was up to 1.5 eV too narrow.", "r²SCAN+U+rVV10 can choose the wrong magnetic order, or give one to a crystal that really has none.", "With a U, an order of the d orbitals can distort a crystal far more than it really does."], "caution": "Some of these results are doubtful; see the notes after them.", "structure": {"cell": {"a": 6.921, "b": 7.2, "c": 7.382, "alpha": 64.72, "beta": 64.28, "gamma": 64.22}, "sites": [["K", "2i", 0.263, 0.2535, 0.2711], ["Tl", "1a", 0, 0, 0], ["V", "1h", 0.5, 0.5, 0.5], ["Cl", "2i", 0.1846, 0.3681, 0.672], ["Cl", "2i", 0.2766, 0.8136, 0.6232], ["Cl", "2i", 0.3929, 0.686, 0.1833]], "relaxed_in": "r²SCAN+U+rVV10 (U = 1 eV on V)", "before_relaxation": {"source": "a calculated one from the Alexandria database", "space_group": "R-3", "cell": {"a": 7.732, "c": 17.686}, "sites": [["K", "6c", 0, 0, 0.2718], ["Tl", "3a", 0, 0, 0], ["V", "3b", 0, 0, 0.5], ["Cl", "18f", 0.0379, 0.2715, 0.5782]]}}, "values": {"formation_energy_eV_per_atom": -1.725, "energy_above_hull_meV_per_atom": 43, "band_gap_eV": 1.51, "gap_is_direct": false, "least_direct_gap_eV": 1.6, "density_g_per_cm3": 3.18, "volume_Å3_per_atom": 28.53, "magnetic_order": "antiferromagnetic", "kind_of_order_is_decided_in_this_method": false, "net_moment_μB_per_formula_unit": 0.0, "formation_energy_with_spin_orbit_eV_per_atom": -1.707, "band_gap_with_spin_orbit_eV": 1.5, "dimensions_of_bonding": 3, "is_polar": false, "nearest_neighbours_Å": {"V–Cl": 2.38, "Tl–Cl": 3.05, "K–Cl": 3.11}, "neighbours": {"K": "7 Cl at 3.11 to 3.67 Å [1 more Cl at 4.06 Å]", "Tl": "6 Cl (2 at 3.05 and 4 at 3.09 Å) [TlCl₆ octahedron, angles 77 to 103°]", "V": "6 Cl (2 at 2.38, 2 at 2.40 and 2 at 2.41 Å) [VCl₆ octahedron]", "Cl1": "1 V at 2.38 Å, 1 Tl at 3.05 Å and 2 K at 3.11 and 3.17 Å", "Cl2": "1 V at 2.41 Å, 1 Tl at 3.09 Å and 3 K (1 at 3.12, 1 at 3.39 and 1 at 3.67 Å)", "Cl3": "1 V at 2.40 Å, 1 Tl at 3.09 Å and 2 K at 3.14 and 3.34 Å"}, "lowest_mixture_of_other_formulas": [{"formula": "K3VCl6", "space_group": "P2_1/c", "share_of_atoms": 0.667, "formation_energy_eV_per_atom": -1.991, "structure_is_by_analogy": true}, {"formula": "Tl3V2Cl9", "space_group": "P6_3/mmc", "share_of_atoms": 0.233, "formation_energy_eV_per_atom": -1.391, "structure_is_by_analogy": true}, {"formula": "TlCl", "space_group": "Pm-3m", "share_of_atoms": 0.1, "formation_energy_eV_per_atom": -1.158, "structure_is_from": "the Materials Project"}], "energy_above_that_mixture_meV_per_atom": 43}, "notes_on_the_results": {"notes": ["The lowest orders that were compared lie within 1 meV per magnetic atom of each other, so in this method the crystal would order only below about 10 K, if at all, unless other pairs of spins couple more strongly.", "The crystal's relaxation began in space group R-3 with 10 atoms in the primitive cell, and didn't keep that symmetry.", "Through its 6 Cl, Tl shares corners with 6 V. Through its 6 Cl, V shares corners with 6 Tl. That count leaves out K.", "The magnetic order is undecided, since the lowest states are too close to rank with confidence.", "The gap depends on the order: in r²SCAN+U+rVV10 and on the same k-points, another state, with a net moment of 2.0 μB per formula unit, has a gap that is 0.15 eV narrower.", "Occupations of the d shells' natural orbitals, out of 1 for each spin, with U = 1 eV on V: V, majority 0.99 × 2, 0.30, 0.28, 0.13 and minority 0.24, 0.23, 0.09, 0.07, 0.06.", "The electrons with a U may settle in several states, and this is the lowest that a search found in this cell. The orbitals with a U have less symmetry than the starting structure, and the atoms were free to follow."]}, "run_times": {"relaxation_and_ground_state": ["The learned potential PET-OMat, first guess at the structure, which DFT may not use (10 atoms): 6 s on 4 vCPUs (AMD EPYC).", "Our DFT code, r²SCAN+U+rVV10 single point (10 atoms, 3×3×3 k-mesh, spin-polarised): 27 s on 4 vCPUs (Intel Xeon).", "Our DFT code, r²SCAN+U+rVV10 search for the lowest filling of the orbitals, 3 runs (spin-polarised, light settings): from 70 s (20 atoms, 6 k-points) to 3.1 min (10 atoms, 2×2×2 k-mesh) on 4 vCPUs (Intel Xeon), summing to 6.7 min.", "Our DFT code, r²SCAN+U+rVV10 single point, 6 runs (10 atoms): from 16 s (36 k-points, light settings) to 32 s (3×3×3 k-mesh, spin-polarised) on 4 vCPUs (Intel Xeon), summing to 2.5 min.", "Our DFT code, r²SCAN+U+rVV10 single point, 17 runs (spin-polarised): from 5 s (10 atoms, 48 k-points, light settings) to 19 s (20 atoms, 24 k-points, light settings) on 16 vCPUs, summing to 3.0 min.", "Our DFT code, r²SCAN+U+rVV10 relaxation, 6 runs (spin-polarised): from 15 s (10 atoms, 150 k-points, 2 steps) to 62 s (20 atoms, 72 k-points, 2 steps) on 16 vCPUs, summing to 3.9 min.", "Our DFT code, r²SCAN+U+rVV10 single point with band energies, 3 runs (20 atoms, spin-polarised): from 25 s (18 k-points, bands at 14 k-points) to 1.8 min (72 k-points, bands at 89 k-points) on 16 vCPUs (Intel Xeon), summing to 3.2 min.", "Our DFT code, r²SCAN+U+rVV10+SOC single point with band energies (20 atoms, 18 k-points, bands at 14 k-points): 83 s on 16 vCPUs (Intel Xeon).", "Together these used 3.7 vCPU-hours."]}}